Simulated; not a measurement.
{"formula": "InAsS3", "space_group": "Cmc2_1", "property": "point defect", "of": {"defect": "interstitial S"}, "method": {"name": "HSE06 supercell at one k-point, with the atoms held where r²SCAN+rVV10 left them after a search in PBEsol, and corrected for its size", "program": "VASP 6.6.1, with our DFT code for the band gap and the permittivities, and pydefect 0.10.1 for the correction"}, "notes": ["Charges from +4 to −2 were calculated, in a supercell of 50 atoms whose images lie 9.7 Å apart. There, at one mean-value k-point, away from Γ, VASP relaxed 23 defect structures with PBEsol, and then, with r²SCAN+rVV10, the best at each charge that the defect held. A relaxation stops, often at its first step in the second functional, once it is predicted to gain under 4 meV more in the first or 8 meV in the second, and that gain is counted. One that runs out of steps may have up to 50 meV left. The size correction (after Kumagai and Oba) uses a static permittivity of 8 to 96 by axis.", "Only its likeliest places were calculated, so a lower one may have been missed. Only the nearest neighbours are listed, so longer bonds may be left out.", "The remaining notes are on the crystal's structure and ground state.", "The gap in r²SCAN+rVV10 is typically 20 to 30% too narrow, by our tests."], "caution": "Some of these results are doubtful; see the notes after them.", "values": {"host_band_gap_eV": 1.5, "stable_charges": null, "transition_levels": [{"charges": "+4/+2", "above_valence_band_eV": null, "below_conduction_band_eV": null}, {"charges": "+2/0", "above_valence_band_eV": 0.58, "below_conduction_band_eV": 0.92}]}, "structure": {"cell": {"a": 3.692, "b": 18.704, "c": 6.313}, "sites": [["In", "4a", 0, 0.164, 0], ["As", "4a", 0, 0.3546, 0.001], ["S", "4a", 0, 0.0803, 0.3419], ["S", "4a", 0, 0.2505, 0.6501], ["S", "4a", 0, 0.4137, 0.3225]], "relaxed_in": "r²SCAN+rVV10", "starting_structure": "a calculated one from the Alexandria database"}, "ground_state": {"method": "r²SCAN+rVV10", "program": "our DFT code", "energy_above_hull_meV_per_atom": 40, "magnetic_order": "none"}, "notes_on_the_results": {"notes": ["VASP then ran HSE06 on seven of the defect's structures and on the perfect cell, with the atoms held. Those are the states that were stable in r²SCAN or might become so, and the hybrid hasn't tested any other charge. The valence-band top is the perfect cell's highest level, moved by r²SCAN's step from its k-point to the true top, and the gap of 1.5 eV is HSE06's by our DFT code.", "A carrier is widely spread in the hybrid. In so small a cell its exchange with itself and the size correction then make its level too deep, so that isn't settled.", "As the Fermi level rises through the gap, the defect's charge seems to go from +4 to +2, then 0. (+4/+2) isn't settled, and came out 0.08 eV above the valence-band top and 1.42 eV below the conduction-band bottom. It takes more than one electron at once (negative U), and there the charge +3 lies 0.13 eV higher. (+2/0) lies 0.58 eV above the valence-band top and 0.92 eV below the conduction-band bottom. It takes more than one electron at once (negative U), and there the charge +1 lies 0.38 eV higher. No negative state was found to be stable in the gap (though the crossing (0/−2) lies only 0.01 eV inside the conduction band).", "Counting from the valence-band top, the study from r²SCAN+rVV10's energies, in the same gap, has (+2/0) at 0.50 eV; (0/−2) at 1.48 eV.", "At a charge of 0, it has 1 S at 2.03 Å and 1 As at 2.26 Å, and one S atom has moved 1.0 Å away from it. At a charge of +2, it has 2 S at 2.04 to 2.06 Å. At a charge of +4, it has 2 S at 2.01 Å.", "At a charge of +4, HSE06 leaves a force of 0.7 eV/Å, net of any in the perfect cell, on an atom, so that state might gain up to some tenths of an eV by relaxing. At a charge of +4 a carrier has a wide orbital, which in so small a cell gains up to 0.12 eV too much by exchange with itself, so it may be bound that much less.", "That near the valence-band top, and at so high a charge, (+4/+2) may not lie in the gap at all, given the error of the correction for the cell's size. The search stops at a charge of +4, though the defect has more electrons to lose. So a level may be missing where the Fermi level is low. Not every starting structure settled in the search for a distortion that traps a hole at a charge of −2, so a lower state at a charge of −1 may have been missed."], "on_the_method": {"known_error": "This sort of defect wasn't checked systematically, but donors' levels deeper than 0.1 eV were 0.3 eV from measured ones on average, and anion vacancies' 0.5 eV."}}, "run_times": {"this_property": ["Our DFT code, r²SCAN single point, 2 runs (10 atoms): 10 s (40 k-points) and 15 s (200 k-points) on 4 vCPUs (AMD EPYC).", "Our DFT code, r²SCAN single point with band energies, 3 runs (10 atoms, 40 k-points): from 10 s (bands at 8 k-points) to 21 s (bands at 63 k-points) on 4 vCPUs (AMD EPYC), summing to 45 s.", "Our DFT code, HSE06 single point with band energies (10 atoms, 100 k-points, bands at 2 k-points): 2.2 min on 16 vCPUs (Intel Xeon).", "Our DFT code, r²SCAN single point with band energies (10 atoms, 135 k-points, bands at 4 k-points): 17 s on 4 vCPUs (Intel Xeon).", "Our DFT code, r²SCAN DFPT Γ-point phonons, permittivity and Born charges with their ground state (10 atoms, 60 k-points, 240-point k-mesh for the density and further k-points of its own for the field's response): 67 s on 16 vCPUs (Intel Xeon).", "pydefect, finite-size charge corrections, 30 runs: 2 to 5 s each on 4 vCPUs, summing to 74 s.", "Its runs, timed or not, include those on the perfect crystal, and the semilocal search for the defect's structures."]}}